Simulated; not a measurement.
{"formula": "Ta6Mo5Pd", "space_group": "Immm", "property": "electric field gradients and quadrupole couplings", "method": {"name": "r²SCAN", "program": "our DFT code", "known_error": "In our tests on 74 crystals, 83 quadrupole couplings of various elements lay typically 10% from the measured ones, and within 25% four times in five, though small ones can be far off."}, "notes": ["The gradients are for atoms at rest. Vzz is the tensor's principal value of largest size. A coupling is the size of eQVzz/h, for the isotope's tabulated quadrupole moment Q (Stone, IAEA, INDC(NDS)-0833, 2021). A site's number counts its element's sites in the structure's order.", "Spin–orbit coupling is left out, which can move the gradients at and beside Ta. In our tests it moved some heavy elements' by next to nothing, and Bi's in Bi₂Se₃ by over half.", "The gradient at Pd is what is left of large parts that cancel. In our repeats of gradients over 0.3 × 10²¹ V/m² that passed our other checks, our DFT code's and VASP's sizes differed by over a quarter at 3 of 36 sites of Pd and 12 of 55 of Pt."], "caution": "Some of these results are doubtful; see the notes after them.", "structure": {"cell": {"a": 4.55, "b": 6.424, "c": 13.623}, "sites": [["Ta", "4g", 0, 0.2414, 0], ["Ta", "8l", 0, 0.2542, 0.3306], ["Mo", "2b", 0, 0.5, 0.5], ["Mo", "4i", 0, 0, 0.1672], ["Mo", "4j", 0.5, 0, 0.3371], ["Pd", "2c", 0.5, 0.5, 0]], "relaxed_in": "r²SCAN", "starting_structure": "a guess, made by putting other elements into another crystal's structure, and relaxing or resizing it with learned potentials"}, "values": {"sites": {"Ta1": {"Vzz_1e21_V_per_m2": 4.89, "asymmetry": 0.42, "isotope": "181Ta", "quadrupole_coupling_size_MHz": 375, "highest_NQR_line_MHz": 79.0}, "Ta2": {"Vzz_1e21_V_per_m2": 4.9, "asymmetry": 0.79, "isotope": "181Ta", "quadrupole_coupling_size_MHz": 375, "highest_NQR_line_MHz": 75.0}, "Mo1": {"Vzz_1e21_V_per_m2": 13.1, "asymmetry": 0.18, "Vzz_axis": "along b", "isotope": "95Mo", "quadrupole_coupling_size_MHz": 6.96, "highest_NQR_line_MHz": 2.07}, "Mo2": {"Vzz_1e21_V_per_m2": 1.01, "asymmetry": 0.55, "Vzz_axis": "along c", "isotope": "95Mo", "quadrupole_coupling_size_MHz": 0.537, "highest_NQR_line_MHz": 0.153}, "Mo3": {"Vzz_1e21_V_per_m2": -6.9, "asymmetry": 0.16, "Vzz_axis": "along b", "isotope": "95Mo", "quadrupole_coupling_size_MHz": 3.67, "highest_NQR_line_MHz": 1.09}, "Pd": {"Vzz_1e21_V_per_m2": 1.79, "asymmetry": 0.48, "isotope": "105Pd", "quadrupole_coupling_size_MHz": 28.5, "highest_NQR_line_MHz": 8.21}}}, "ground_state": {"method": "r²SCAN", "program": "our DFT code", "energy_above_hull_meV_per_atom": 7, "magnetic_order": "none"}, "notes_on_the_results": {"notes": ["At Mo2, a coarser mesh of k-points changes the gradient by 10%.", "By Löwdin's projections, Mo1's d orbitals hold 5.48 electrons, and dxy + dx²−y² − (dxz + dyz)/2 − dz² is +0.02, with z along the axis of Vzz; Mo2's d orbitals hold 5.42 electrons, and dxy + dx²−y² − (dxz + dyz)/2 − dz² is +0.02, with z along the axis of Vzz; Mo3's d orbitals hold 5.49 electrons, and dxy + dx²−y² − (dxz + dyz)/2 − dz² is +0.01, with z along the axis of Vzz. These counts move charge from anions to cations, so they compare only between sites with like neighbours, and to about 0.03 electron. A positive imbalance makes Vzz more positive, but uneven p orbitals, which aren't counted, often outweigh it.", "At Ta1, Ta2 and Pd, a coarser mesh of k-points may change the gradient by up to a quarter, or by 0.04 × 10²¹ V/m² where it is small."]}, "run_times": {"this_property": ["Our DFT code, r²SCAN single point with electric field gradients, 2 runs (12 atoms): 13 s (480 k-points) and 15 s (960 k-points) on 16 vCPUs (AMD EPYC).", "Our DFT code, r²SCAN single point (12 atoms, 480 k-points): 14 s on 16 vCPUs (AMD EPYC).", "Together these used 11 vCPU-minutes."]}}